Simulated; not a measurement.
{"formula": "SrCa", "space_group": "P4/nmm", "property": "plasma frequency and Fermi velocity", "method": {"name": "r²SCAN", "program": "The DFT code and BoltzTraP2 26.3.1", "known_error": "In our tests on 28 metals, its plasma frequencies missed the measured ones by 13% in the median and were mostly too high, most of all in the magnets Fe and FeSn, at 1.7 and 2.6 times the measured."}, "notes": ["BoltzTraP2 interpolated the bands from 270 irreducible k-points. The sums over the Fermi surface are at 300 K, without spin–orbit coupling. The plasma frequency is Drude's, unscreened. All electrons are taken to have one mean free path λ, which isn't calculated. Correlations that make electrons heavier are left out.", "These are the figures of the magnetic order that is given, and can change much with that order."], "caution": "The crystal's structure or ground state is in some doubt; see the notes after the results.", "values": {"plasma_frequency_eV": 3.4, "rms_fermi_velocity_1e5_m_per_s": 5.09, "resistivity_times_mean_free_path_1e-16_ohm_m2": 23.7, "lowest_plasma_frequency_eV": 3.4, "highest_plasma_frequency_eV": 3.41, "resistivity_times_mean_free_path_along_best_axis_1e-16_ohm_m2": 23.6, "resistivity_times_mean_free_path_along_worst_axis_1e-16_ohm_m2": 23.8}, "structure": {"origin_choice": 2, "cell": {"a": 4.183, "c": 11.364}, "sites": [["Sr", "2c", 0.25, 0.25, 0.1394], ["Ca", "2c", 0.25, 0.25, 0.6106]], "relaxed_in": "r²SCAN", "starting_structure": "a calculated one from the Alexandria database"}, "ground_state": {"method": "r²SCAN", "program": "dft", "energy_above_hull_meV_per_atom": 23, "magnetic_order": "ferromagnetic", "kind_of_order_is_decided_in_this_method": false}, "notes_on_the_results": {"notes": ["The plasma frequency is 3.40 eV in the ab plane and 3.41 along c, with a root mean square of 3.40.", "The resistivity times λ is 23.8 × 10⁻¹⁶ Ω m² in the ab plane and 23.6 along c, with a harmonic mean of 23.7.", "The mean plasma frequency is 2.49 eV for the majority spin and 2.32 eV for the minority spin, which add in squares. In these sums the two spins have 0.32 and 0.53 states per eV and atom, with root-mean-square velocities of 6.07 and 4.39 × 10⁵ m/s. With one relaxation time, the current's spin polarisation is 7%, in favour of the majority spin.", "The remaining notes are on the crystal's structure and ground state.", "The magnetic order is undecided, since the lowest states are too close to rank with confidence. DFT often gives a metal weak moments that the real one lacks, so this one's may not be real."]}, "run_times": {"this_property": ["r²SCAN single point with band energies, 5 runs (4 atoms, 1,024 k-points, spin-polarised): from 17 s (bands at 50 k-points) to 26 s (bands at 320 k-points) on 16 vCPUs (AMD EPYC), summing to 1.9 min.", "BoltzTraP2, band interpolation and Boltzmann transport, 3 runs (4 atoms): from 5 s (12 bands, 50 irreducible k-points) to 9 s (14 bands, 270 irreducible k-points) on 4 vCPUs (AMD EPYC), summing to 19 s.", "Together these used 31 vCPU-minutes."]}}